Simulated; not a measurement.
{"formula": "K3VO3S", "space_group": "P2_1/m", "property": "point defect", "of": {"defect": "O on S's site"}, "method": {"name": "r²SCAN supercell at one k-point, searched from several starting structures in PBEsol, corrected for its size, and set against HSE06's band edges", "program": "VASP 6.6.1, with our DFT code for the band edges and the permittivity, and pydefect 0.10.1 for the correction"}, "notes": ["Charges from +2 to −2 were calculated, in a supercell of 64 atoms whose images lie 11.3 Å apart. There, at one mean-value k-point, away from Γ, VASP relaxed 17 defect structures with PBEsol, and then, with r²SCAN, the best at each charge that the defect held. A relaxation stops, often at its first step in the second functional, once it is predicted to gain under 4 meV more in the first or 8 meV in the second, and that gain is counted. One that runs out of steps may have up to 50 meV left. The size correction (after Kumagai and Oba) uses a static permittivity of 5.9 to 7.6 by axis.", "O₂ is taken as no richer than at 1000 K and 1 bar, and all else is at 0 K.", "An electron that might trap itself beside it wasn't sought. Only the nearest neighbours are listed, so longer bonds may be left out. In such a compound of V, HSE06's gap may be too wide as well as too narrow, and the levels' depths err with it. The edges' error also passes into the formation energies of charged states, and of those with a shallow or localised carrier.", "The remaining notes are on the crystal's structure and ground state.", "In a chromate or an alkali metal's vanadate, the gap in r²SCAN can be too wide, as four were by 15 to 23% in our tests."], "caution": "Some of these results are doubtful; see the notes after them.", "values": {"host_band_gap_eV": 4.34, "stable_charges": [0], "transition_levels": [], "formation_energy_with_fermi_level_at_valence_band_top_eV": {"0": 0.24}, "formation_energy_with_fermi_level_in_mid_gap_eV": 0.24, "growth_for_these_energies": {"favours_the_defect": "most", "chemical_potentials_from_elements_at_0_K_eV": {"O": -2.49, "S": -0.88}, "in_equilibrium_with": ["solid K₃VO₄ (structure by analogy)"]}, "opposite_growth": {"chemical_potentials_from_elements_at_0_K_eV": {"O": -2.63, "S": -0.67}, "in_equilibrium_with": ["solid K₃VO₂S₂ from the Materials Project"], "adds_to_formation_energy_eV": 0.35}}, "structure": {"cell": {"a": 6.595, "b": 5.872, "c": 8.77, "beta": 103.12}, "sites": [["K", "2e", 0.1865, 0.25, 0.0313], ["K", "2e", 0.2551, 0.25, 0.4996], ["K", "2e", 0.7194, 0.25, 0.223], ["V", "2e", 0.8019, 0.25, 0.709], ["O", "2e", 0.6891, 0.25, 0.5157], ["O", "4f", 0.0485, 0.5161, 0.2425], ["S", "2e", 0.5556, 0.25, 0.8475]], "relaxed_in": "r²SCAN", "starting_structure": "a calculated one from the Materials Project"}, "ground_state": {"method": "r²SCAN", "program": "our DFT code", "energy_above_hull_meV_per_atom": 0, "magnetic_order": "none"}, "notes_on_the_results": {"notes": ["Aligned by the mean electrostatic potential, HSE06's valence-band top lies 0.43 eV below r²SCAN's, and its conduction-band bottom 0.52 eV above r²SCAN's, whose gap is 3.39 eV with the supercell's settings. Unless it is said below, a deep level stays put while those edges move, so its depth changes by that edge's shift.", "At a charge of 0, it has 1 V at 1.74 Å and 2 K at 3.16 to 3.27 Å, where S had 1 V at 2.24 Å and 2 K at 3.22 Å, and lies 0.3 Å off the site. At a charge of +1 the defect has the localised hole. It is shared by two O, which close from 2.83 to 2.68 Å and hold 45% and 39% of its orbital.", "The following capture's numbers are only for information, and aren't settled, since the energy of one of its two charges isn't. At a charge of +1 the defect can capture an electron from the conduction-band bottom, which frees 3.83 eV. The atoms then move, by 3.4 amu^½ Å in mass-weighted distance, and give 0.86 eV to phonons, so the emission peaks at 2.97 eV. Of that relaxation, 0.37 eV is the correction for the cell's size, mostly for the ions' polarisation beyond it. The motion and its forces are only those within the cell. By the forces that set off that motion, the phonons' mean energy is 54 meV, and so the Huang–Rhys factor is 16. That makes the band 0.51 eV wide at half its height in the cold, and 0.57 eV at 300 K. The two states' parabolas cross 2.6 eV up, which is the classical barrier to capture without light. Any error in HSE06's gap passes into these energies.", "A hole traps itself beside it by 0.51 eV, and in the perfect crystal by 0.51 eV, so the defect hardly binds it, and the energy and levels at a charge of +1 aren't counted.", "These numbers aren't settled, and are only for information. With the Fermi level at the valence-band top, the formation energy came out at 2.66 eV at a charge of +2 and −0.26 eV at +1. A localised carrier's energy is from an orbital of the distorted cell without it, and moves with its band edge from r²SCAN to HSE06. Counted from the valence-band top, the runs put the level (+1/0) at 0.51 eV."], "on_the_method": {"known_error": "This sort of defect wasn't checked systematically, but donors' levels deeper than 0.1 eV were 0.4 eV from measured ones on average, and anion vacancies' 0.6 eV; formation energies were 0.5 eV off for Schottky and Frenkel pairs, nearly all in halides, and a like calculation of neutral oxygen vacancies was 0.8 eV off."}}, "run_times": {"this_property": ["Our DFT code, r²SCAN single point (16 atoms, 36 k-points): 10 s on 4 vCPUs (Intel Xeon).", "Our DFT code, HSE06 single point with band energies (16 atoms, 18 k-points, bands at 3 k-points): 74 s on 16 vCPUs (AMD EPYC).", "Our DFT code, r²SCAN single point with band energies (16 atoms, 75 k-points, bands at 4 k-points): 15 s on 4 vCPUs (Intel Xeon).", "Our DFT code, r²SCAN DFPT Γ-point phonons, permittivity and Born charges with their ground state (16 atoms, 36 k-points, further k-points of its own for the field's response): 24 s on 16 vCPUs (AMD EPYC).", "pydefect, finite-size charge corrections, 27 runs: 2 to 4 s each on 4 vCPUs, summing to 60 s.", "Its runs, timed or not, include those on the perfect crystal, and any on an element, but not those behind its hull of competing phases."]}}